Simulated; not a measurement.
{"formula": "Ho5ErN6", "space_group": "C2/m", "property": "effective masses", "method": {"name": "r²SCAN without spin–orbit coupling or phonons, as the bare bands' conductivity masses, averaged over each edge's carriers at 300 K", "program": "Our DFT code and BoltzTraP2 26.3.1"}, "notes": ["A carrier's mass is the harmonic mean over directions.", "The distance to the next band is the least at one k-point, among the states within 0.1 eV of the edge.", "Real 4f levels, which are left out, can lie within the gap, and then take the place of a band edge.", "Coordinates of k are in the reciprocal axes of the conventional cell.", "The remaining notes are on the crystal's structure and ground state.", "Ho and Er are calculated as trivalent, with their 4f electrons held in the core, so those moments and levels are left out. Their PAW files are pslibrary's, regenerated with an added f projector that was set by agreement with VASP."], "caution": "Some of these results are doubtful; see the notes after them.", "structure": {"cell": {"a": 5.935, "b": 10.28, "c": 5.935, "beta": 109.47}, "sites": [["Ho", "2a", 0, 0, 0], ["Ho", "4g", 0, 0.3335, 0], ["Ho", "4h", 0, 0.1667, 0.5], ["Er", "2d", 0, 0.5, 0.5], ["N", "4i", 0.2507, 0, 0.7495], ["N", "8j", 0.2494, 0.3338, 0.7495]], "relaxed_in": "r²SCAN", "starting_structure": "a calculated one from the Alexandria database"}, "values": {"electron_mass_mₑ": 0.19, "electron_density_of_states_mass_mₑ": 0.56, "effective_density_of_conduction_states_at_300_K_per_cm3": 1.1e+19, "conduction_bottom_at": "zone-boundary point k = (0.5, 0.5, −0.5)", "distance_to_the_next_conduction_band_eV": 1.59, "hole_mass_mₑ": 0.46, "hole_masses_by_direction_mₑ": {"along b": 0.47, "across that direction": 0.46}, "hole_density_of_states_mass_mₑ": 1.2, "effective_density_of_valence_states_at_300_K_per_cm3": 3.1e+19, "valence_top_at": "Γ", "distance_to_the_next_valence_band_eV": 0.0}, "ground_state": {"method": "r²SCAN", "program": "our DFT code", "energy_above_hull_meV_per_atom": 2, "magnetic_order_without_4f_moments": "none"}, "notes_on_the_results": {"notes": ["Three bands meet at the valence top, to within 5 meV.", "The gap of these bands, 0.42 eV, is well under HSE06's, 0.90, so a light band's mass is probably too light.", "The remaining notes are on the crystal's structure and ground state.", "In r²SCAN, a gap as narrow as this crystal's is often half the real one, or less."], "on_the_method": {"known_error": "These bands' gap is far from HSE06's, which our tests don't cover, and a light band's mass can then be off by a factor of two or more."}}, "run_times": {"this_property": ["Our DFT code, r²SCAN single point with band energies, 5 runs (12 atoms, 135 k-points): from 4 s (bands at 94 k-points) to 19 s (bands at 300 k-points) on 16 vCPUs, summing to 68 s.", "BoltzTraP2, band interpolation and Boltzmann transport (12 atoms, 4 bands, 613 irreducible k-points): 5 s on 4 vCPUs (AMD EPYC).", "Together these used 18 vCPU-minutes."]}}